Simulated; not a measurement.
{"formula": "MoF6", "space_group": "Pnma", "property": "spin–orbit splittings at the band edges", "method": {"name": "r²SCAN with spin–orbit coupling", "program": "dft", "known_error": "In our tests on 11 semiconductors with no atom heavier than tellurium, r²SCAN's split-off energies were typically 5% under the measured ones (in Carrier and Wei, arXiv:cond-mat/0403409), while its gaps are usually too narrow, and its spin splittings have had only one test against measurement (Sakano et al., arXiv:1205.3005)."}, "notes": ["The bands, and so the gap, were made self-consistent with spin–orbit coupling, with no atom moved.", "The crystal has an inversion, which with time reversal keeps every level twofold, so no band's spins are split.", "The remaining notes are on the crystal's structure and ground state.", "In a crystal of molecules, the gap in r²SCAN+rVV10 was typically 35 to 45% narrower than by G₀W₀ in our tests."], "values": {"r²SCAN_gap_without_the_coupling_eV": 4.5, "r²SCAN_gap_with_the_coupling_eV": 4.48, "valence_top_at": "Γ", "conduction_bottom_at": "Γ", "valence_spin_splitting_meV": 0, "valence_spin_splitting_coefficient_α_eV_Å": 0, "conduction_spin_splitting_meV": 0, "conduction_spin_splitting_coefficient_α_eV_Å": 0}, "structure": {"cell": {"a": 9.173, "b": 8.395, "c": 4.865}, "sites": [["Mo", "4c", 0.1269, 0.25, 0.085], ["F", "4c", 0.0094, 0.25, 0.7813], ["F", "4c", 0.2437, 0.25, 0.3907], ["F", "8d", 0.0126, 0.0962, 0.2421], ["F", "8d", 0.2411, 0.0959, 0.9299]], "relaxed_in": "r²SCAN+rVV10", "starting_structure": "a measured one from the Crystallography Open Database"}, "ground_state": {"method": "r²SCAN+rVV10", "program": "dft", "energy_above_hull_meV_per_atom": 0, "magnetic_order": "none"}, "notes_on_the_results": {"notes": ["Without the coupling, neither edge is a threefold level that lies clear of the other bands, so no split-off energy is given.", "The remaining notes are on the crystal's structure and ground state.", "Its volume ends 6% smaller than in the measured structure from which it began. The calculation leaves out thermal and zero-point expansion."]}, "run_times": {"this_property": ["r²SCAN single point (28 atoms, 24 k-points): 7 s on 4 vCPUs (AMD EPYC 9R45).", "r²SCAN single point (28 atoms, 108 k-points): 9 s on 16 vCPUs (AMD EPYC).", "r²SCAN single point with band energies (28 atoms, 24 k-points, bands at 54 k-points): 13 s on 16 vCPUs (AMD EPYC).", "r²SCAN single point with band energies (28 atoms, 24 k-points, bands at 4 k-points): 9 s on 4 vCPUs (AMD EPYC).", "r²SCAN+SOC single point with band energies (28 atoms, 24 k-points, with a search for the band edges over many further k-points): 20 s on 16 vCPUs (AMD EPYC).", "Together these used 12 vCPU-minutes."]}}